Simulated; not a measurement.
{"formula": "CrPd5", "space_group": "P-62m", "property": "magnetic moments under pressure", "method": {"name": "r²SCAN, from cells of slightly less and more volume with the shape and atoms relaxed, at 0 K", "program": "dft", "known_error": "In our tests of r²SCAN on three strongly magnetic metals, the net moment's fall with pressure was within 12% of the measured one in two of them, but three times too small in YFe₂, and in 29 crystals whose d ln m/d ln V was 1 or more, another meta-GGA found no magnetic order in half, and typically differed by a factor of two in the rest."}, "notes": ["The remaining notes are on the crystal's structure and ground state.", "r²SCAN puts the magnetic metals Cr, Fe and Co too low in energy beside many of their compounds, so one that has been made can seem unstable, most of all where that element is among its competing phases.", "r²SCAN can give a metal moments that are too large, or that the real one lacks, and can choose the wrong order."], "structure": {"cell": {"a": 4.755, "c": 4.553}, "sites": [["Cr", "1a", 0, 0, 0], ["Pd", "2c", "1/3", "2/3", 0], ["Pd", "3g", 0.3332, 0, 0.5]], "relaxed_in": "r²SCAN", "starting_structure": "a calculated one from the Alexandria database"}, "values": {"log_moment_slope_with_log_volume": 0.7, "hydrostatic_bulk_modulus_GPa": 169}, "ground_state": {"method": "r²SCAN", "program": "dft", "energy_above_hull_meV_per_atom": 37, "magnetic_order": "antiferromagnetic"}, "notes_on_the_results": {"notes": ["With 2% less and more volume (steps of 0.02 in ln V), and the shape and atoms relaxed, in the same magnetic order, the pressure changes by +3.57 and −3.20 GPa, which is a bulk modulus of 169 GPa. Each 1% of volume changes a by 0.32% and c by 0.37%.", "The integral of the spin density's size, which is 0.68 μB per atom, changes by −1.42% when squeezed and by +1.38% when stretched, so d ln m/d ln V is 0.70."]}, "run_times": {"this_property": ["r²SCAN relaxation in a fixed cell, 7 runs (12 atoms, 726 k-points, spin-polarised): from 22 s (1 step) to 33 s (3 steps) on 16 vCPUs (AMD EPYC), summing to 3.2 min."]}}